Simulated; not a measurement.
{"formula": "CaBi2SnO6", "space_group": "R3", "property": "refractive index and optical absorption", "method": {"name": "r²SCAN by independent particles, moved to HSE06's gap, without excitons, local fields, phonons or spin–orbit coupling", "program": "dft", "known_error": "In our tests on 54 crystals with direct gaps over 1.2 eV, it missed the refractive index measured below the gap by 3% on average, while Abbe numbers were about a quarter too high, and absorption near the edge was often only half the measured."}, "notes": ["The onsets share the error of HSE06's gap. In our tests on 56 compounds of Tl, Pb or Bi, HSE06 without spin–orbit coupling missed the measured gap by 0.5 eV on average, and was usually too wide.", "Coordinates of k are in the reciprocal axes of the conventional cell.", "The remaining notes are on the crystal's structure and ground state.", "With spin–orbit coupling a gap in r²SCAN is usually too narrow, so it needn't be nearer the real one than the gap without."], "caution": "Some of these results are doubtful; see the notes after them.", "structure": {"cell": {"a": 5.89, "c": 14.804}, "sites": [["Ca", "3a", 0, 0, 0], ["Bi", "3a", 0, 0, 0.2175], ["Bi", "3a", 0, 0, 0.717], ["Sn", "3a", 0, 0, 0.5082], ["O", "9b", 0.0111, 0.4187, 0.7793], ["O", "9b", 0.033, 0.7551, 0.6069]], "relaxed_in": "r²SCAN", "starting_structure": "a calculated one from the Alexandria database"}, "values": {"refractive_index_at_long_wavelengths": 2.2, "electronic_permittivity": 4.86, "refractive_index_at_589_nm": 2.29, "refractive_index_at_589_nm_by_polarisation": {"across c": 2.3, "along c": 2.25}, "birefringence_at_long_wavelengths": 0.041, "birefringence_at_589_nm": 0.052, "abbe_number": 20, "onset_of_direct_absorption_at_1_per_μm_eV": 4.32, "onset_above_band_gap_eV": 0.08, "onset_of_direct_absorption_at_10_per_μm_eV": 4.39, "direct_absorption_at_589_nm_per_μm": 0, "efficiency_of_an_ideal_solar_cell_0.5_μm_thick_by_direct_absorption_percent": 0.0}, "ground_state": {"method": "r²SCAN", "program": "dft", "energy_above_hull_meV_per_atom": 39, "magnetic_order": "none"}, "notes_on_the_results": {"notes": ["Every transition is moved up by 0.70 eV, which makes the least direct gap 4.32 eV, as in HSE06. The band gap in HSE06 is 4.23 eV, and without phonons nothing is absorbed between the two.", "The transition across r²SCAN's least direct gap, at the zone-boundary point k = (0, 0.5, 1), is allowed: its Kane energy 2|p|²/m is 1.05 eV, as a mean over polarisations (1.3 across c and 0.46 along c).", "Up to 11 eV, the mean ε₂, smoothed, has peaks of 7.5 at 6.2 eV and 3.4 at 10.0 eV.", "Spin–orbit coupling, which is left out, narrows the least direct gap by 0.56 eV, and may move the onsets by as much.", "The remaining notes are on the crystal's structure and ground state.", "Without spin–orbit coupling, a wide gap in r²SCAN of an oxide of Bi is typically within about 10% of the measured edge of absorption."]}, "run_times": {"this_property": ["HSE06 single point with band energies (10 atoms, 50 k-points, bands at 3 k-points): 18 s on 16 vCPUs (AMD EPYC).", "r²SCAN single point with independent-particle optics, 2 runs (10 atoms, 5×5×5 k-mesh): 9 s (1 k-point for the optics, 24 empty bands) and 5.0 min (37 empty bands) on 4 vCPUs (AMD EPYC).", "Together these used 25 vCPU-minutes."]}}